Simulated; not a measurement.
{"material": "Al0.67Sc0.33N with Hf on 4.17% of the cation sites and C on 4.17% of the anion sites, stress-free", "series": ["Wurtzites with 2 Hf on cation sites and 2 C on anion sites, in a cell of 48 formula units, stress-free: the host changes", "Al0.67Sc0.33N with 2 X on cation sites and 2 C on anion sites, in a cell of 48 formula units, stress-free: the element X changes", "Al0.67Sc0.33N with n Hf on cation sites and n C on anion sites, in a cell of 48 formula units, stress-free: the number n changes"], "method": "Plane-wave PAW DFT in our DFT code, with static nuclei, in a neutral periodic cell of 48 formula units, Al30Sc16Hf2C2N46. Structures were searched with the learned potential PET-MAD, which also proposed the steps, and relaxed on r²SCAN+rVV10's forces at the k-point (¼, ¼, ¼). Values in r²SCAN, PBEsol and LDA are each relaxed again in that functional, on its own lattice, and HSE06's are single points on the r²SCAN+rVV10 structures. Energies, gaps and charges are taken on four k-points that include Γ, after a search for lower electronic states, which also tries spin in the main method, and in the others if the gap is narrow. A gap is between the last filled and the first empty level there, a defect's included. The smooth cutoff is centred at 570 eV, or 510 eV in HSE06. The cell's size and c/a are free, and it keeps its hexagonal or cubic shape. The cations are in one fixed quasi-random arrangement. Coordinations are Hoppe's effective ones, with their weighted bond lengths. PET-MAD tried each compensating vacancy or guest anion on each site in turn, separately in each stress-free phase. The layered structure is the wurtzite's own cell, relaxed with each column's mean buckling held at zero, so it needn't be a minimum. Rock salt and zinc blende have a quasi-random arrangement of their own. Two cells' levels are lined up by the mean electrostatic potential at their N atoms. There is no vibrational, surface or interface energy.", "known_errors": ["The checks against measurements give mean differences, for r²SCAN+rVV10 unless another method is named. Our marks were set beforehand. A value's is in brackets, and changes between compositions or stresses have to be within 50% of their size, with 80% going the right way.", "The lattice constant a, against AlScN and GaScN films: 0.8% off on 13 values (mark 1%); the changes are 31% off; 9 of 9 go the right way. This met our marks.", "The ratio c/a, against AlScN, AlBN, GaScN and ZnMgO films: 0.9% off on 20 values (mark 1.5%); the changes are 33% off; 12 of 12 go the right way. This met our marks.", "The HSE06 gap, against AlScN, AlBN, AlYN and ZnMgO films: 12% off on 13 values (mark 10%); the changes are 39% off; 7 of 8 go the right way. This missed our marks.", "The dopant's share past which rock salt is lower than wurtzite, against where it first appears in films: 33% off on 4 values (mark 25%). This missed our marks. It's 49% against 35 to 40% in AlScN, 37% against 58% in ZnMgO, and 19% against 30% in AlCrN.", "Other dopants weren't checked, nor the effects of vacancies or strain.", "VASP's r²SCAN+rVV10 differs by 1% on 7 energies (of 339 meV per formula unit on average).", "In undoped crystals, on 33 energies (of 350 meV per formula unit on average), the differences from the RPA are 3% for r²SCAN+rVV10, 5% for r²SCAN, 9% for PBEsol, 6% for LDA and 4% for HSE06.", "A doped cell's stress-free phases are searched twice, the second time harder. So a lower form may remain.", "Another quasi-random arrangement of the dopants changed 36 energies between phases by 5% on average, and 27 meV per formula unit at most."], "energy_over_the_wurtzite_phase_meV_per_formula_unit": {"layered hexagonal (held flat)": {"r²SCAN+rVV10": 74.4, "r²SCAN": 84.1, "PBEsol": 41.4, "LDA": 33.9, "HSE06": 73.3, "methods_agree_on_the_sign": "yes"}, "rock salt": {"r²SCAN+rVV10": 100.6, "r²SCAN": 145.8, "PBEsol": 26.5, "LDA": 6.1, "HSE06": 109.2, "methods_agree_on_the_sign": "yes"}, "zinc blende": {"r²SCAN+rVV10": 127.1, "r²SCAN": 124.5, "PBEsol": 123.0, "LDA": 129.7, "HSE06": 130.9, "methods_agree_on_the_sign": "yes"}}, "lowest_of_these": {"r²SCAN+rVV10": "wurtzite", "r²SCAN": "wurtzite", "PBEsol": "wurtzite", "LDA": "wurtzite", "HSE06": "wurtzite"}, "changes": {"from": "AlN with Sc on 33.3% of the cation sites, stress-free", "the layered hexagonal (held flat) phase's energy over the wurtzite phase's, in meV per formula unit": {"r²SCAN+rVV10": -1.2, "r²SCAN": -2.2, "PBEsol": 0.7, "LDA": 2.9, "HSE06": -0.8, "methods_agree_on_the_sign": "no"}, "the rock salt phase's energy over the wurtzite phase's, in meV per formula unit": {"r²SCAN+rVV10": -1.3, "r²SCAN": -1.6, "PBEsol": 0.1, "LDA": 2.8, "HSE06": 0.2, "methods_agree_on_the_sign": "too close to tell"}, "the zinc blende phase's energy over the wurtzite phase's, in meV per formula unit": {"r²SCAN+rVV10": 23.5, "r²SCAN": 22.4, "PBEsol": 24.1, "LDA": 26.5, "HSE06": 24.0, "methods_agree_on_the_sign": "yes"}, "the wurtzite phase's gap, in eV": {"r²SCAN+rVV10": -1.09, "r²SCAN": -1.11, "PBEsol": -1.0, "LDA": -1.04, "HSE06": -1.24, "methods_agree_on_the_sign": "yes"}, "the wurtzite phase's last filled and first empty levels, in eV": {"HSE06": [1.11, -0.12]}}, "phases": {"wurtzite": {"search": "PET-MAD relaxed 171 starts, of which 171 kept this phase, and r²SCAN+rVV10 refined 18.", "r²SCAN+rVV10": {"a_A": 3.303, "c_A": 4.95, "c_over_a": 1.499, "mean_u": 0.4026, "least_and_most_buckling_of_a_column_A": [0.27, 0.6], "volume_per_cation_site_A3": 23.38, "by_element": {"Al": {"coordination": 4.0, "bond_A": 1.915, "bader_charge_e": 2.49}, "Sc": {"coordination": 4.0, "bond_A": 2.085, "bader_charge_e": 1.88}, "Hf": {"coordination": 4.3, "bond_A": 2.092, "bader_charge_e": 2.28}, "N": {"coordination": 3.8, "bond_A": 1.958, "bader_charge_e": -2.25}, "C": {"coordination": 4.1, "bond_A": 2.025, "bader_charge_e": -2.76}}}, "r²SCAN": {"a_A": 3.304, "c_A": 4.974}, "PBEsol": {"a_A": 3.311, "c_A": 4.915}, "LDA": {"a_A": 3.289, "c_A": 4.855}, "gap_eV": {"r²SCAN+rVV10": 2.61, "r²SCAN": 2.64, "PBEsol": 2.19, "LDA": 2.1, "HSE06": 3.34}, "lowest_sites_found": [{"what": "C", "bonded_sites": ["Al", "Al", "Al", "Hf"], "nearest_dopant_A": 2.0}, {"what": "C", "bonded_sites": ["Al", "Al", "Al", "Sc"], "nearest_dopant_A": 3.1}]}, "layered hexagonal (held flat)": {"r²SCAN+rVV10": {"a_A": 3.448, "c_A": 4.332, "c_over_a": 1.256, "mean_u": 0.5, "least_and_most_buckling_of_a_column_A": [0.0, 0.0], "volume_per_cation_site_A3": 22.3, "by_element": {"Al": {"coordination": 4.5, "bond_A": 1.983, "bader_charge_e": 2.5}, "Sc": {"coordination": 4.8, "bond_A": 2.117, "bader_charge_e": 1.88}, "Hf": {"coordination": 4.9, "bond_A": 2.109, "bader_charge_e": 2.28}, "N": {"coordination": 4.5, "bond_A": 2.025, "bader_charge_e": -2.27}, "C": {"coordination": 4.8, "bond_A": 2.046, "bader_charge_e": -2.71}}}, "r²SCAN": {"a_A": 3.453, "c_A": 4.339}, "PBEsol": {"a_A": 3.453, "c_A": 4.318}, "LDA": {"a_A": 3.426, "c_A": 4.276}, "gap_eV": {"r²SCAN+rVV10": 1.13, "r²SCAN": 1.16, "PBEsol": 0.75, "LDA": 0.64, "HSE06": 1.92}, "last_filled_and_first_empty_levels'_shifts_from_the_wurtzite_phase_eV": {"HSE06": [0.8, -0.62]}}, "rock salt": {"search": "PET-MAD relaxed 171 starts, of which 171 kept this phase, and r²SCAN+rVV10 refined 18.", "r²SCAN+rVV10": {"a_A": 4.248, "volume_per_cation_site_A3": 19.16, "by_element": {"Al": {"coordination": 5.8, "bond_A": 2.081, "bader_charge_e": 2.52}, "Sc": {"coordination": 5.9, "bond_A": 2.172, "bader_charge_e": 1.89}, "Hf": {"coordination": 5.9, "bond_A": 2.159, "bader_charge_e": 2.33}, "N": {"coordination": 5.8, "bond_A": 2.111, "bader_charge_e": -2.28}, "C": {"coordination": 5.9, "bond_A": 2.116, "bader_charge_e": -2.67}}}, "r²SCAN": {"a_A": 4.254}, "PBEsol": {"a_A": 4.245}, "LDA": {"a_A": 4.21}, "gap_eV": {"r²SCAN+rVV10": 1.32, "r²SCAN": 1.35, "PBEsol": 0.86, "LDA": 0.79, "HSE06": 2.05}, "last_filled_and_first_empty_levels'_shifts_from_the_wurtzite_phase_eV": {"HSE06": [0.27, -1.03]}, "lowest_sites_found": [{"what": "C", "bonded_sites": ["Al", "Al", "Al", "Hf", "Sc", "Sc"], "nearest_dopant_A": 2.1}, {"what": "C", "bonded_sites": ["Al", "Al", "Al", "Al", "Hf", "Sc"], "nearest_dopant_A": 2.1}]}, "zinc blende": {"search": "PET-MAD relaxed 171 starts, of which 171 kept this phase, and r²SCAN+rVV10 refined 18.", "r²SCAN+rVV10": {"a_A": 4.563, "volume_per_cation_site_A3": 23.76, "by_element": {"Al": {"coordination": 4.0, "bond_A": 1.92, "bader_charge_e": 2.47}, "Sc": {"coordination": 4.0, "bond_A": 2.079, "bader_charge_e": 1.87}, "Hf": {"coordination": 4.0, "bond_A": 2.049, "bader_charge_e": 2.22}, "N": {"coordination": 3.8, "bond_A": 1.963, "bader_charge_e": -2.24}, "C": {"coordination": 4.0, "bond_A": 1.987, "bader_charge_e": -2.84}}}, "r²SCAN": {"a_A": 4.57}, "PBEsol": {"a_A": 4.564}, "LDA": {"a_A": 4.527}, "gap_eV": {"r²SCAN+rVV10": 2.41, "r²SCAN": 2.44, "PBEsol": 2.05, "LDA": 2.04, "HSE06": 3.06}, "last_filled_and_first_empty_levels'_shifts_from_the_wurtzite_phase_eV": {"HSE06": [-0.29, -0.57]}, "lowest_sites_found": [{"what": "C", "bonded_sites": ["Al", "Al", "Al", "Al"], "nearest_dopant_A": 3.8}, {"what": "C", "bonded_sites": ["Al", "Al", "Al", "Hf"], "nearest_dopant_A": 2.0}]}}, "r²SCAN+rVV10_structure_of_the_wurtzite_phase": {"cell_A": [[9.908, 0.0, 0.0], [0.0, 11.44, 0.0], [0.0, 0.0, 9.901]], "fractional_positions": {"Al": "0.9987 0.0118 0.0045; 0.1678 0.2419 0.0023; 0.9982 0.1592 0.2531; 0.9956 0.0045 0.5049; 0.1529 0.2531 0.5031; 0.9990 0.1637 0.7549; 0.1684 0.4100 0.7596; 0.1599 0.9280 0.2562; 0.9984 0.4977 0.5131; 0.9965 0.6741 0.7598; 0.1624 0.9259 0.7548; 0.3340 0.1689 0.2649; 0.5059 0.4082 0.2601; 0.5125 0.2483 0.5004; 0.3408 0.4951 0.0110; 0.5009 0.7470 0.9998; 0.5093 0.9201 0.2597; 0.5118 0.7529 0.5077; 0.5029 0.9127 0.7489; 0.8325 0.2454 0.0016; 0.6686 0.1603 0.2585; 0.6718 0.9967 0.5069; 0.8334 0.2377 0.5025; 0.6734 0.1576 0.7499; 0.6601 0.4967 0.0013; 0.8333 0.9255 0.2603; 0.6672 0.5060 0.5024; 0.8284 0.7520 0.5118; 0.6671 0.6731 0.7561; 0.8396 0.9245 0.7482", "Sc": "0.1624 0.4059 0.2338; 0.9959 0.4937 0.9706; 0.1688 0.7609 0.9871; 0.1601 0.7563 0.5062; 0.3355 0.0022 0.0051; 0.5026 0.2529 0.0003; 0.3366 0.9984 0.4851; 0.3322 0.1660 0.7315; 0.5004 0.4164 0.7415; 0.3392 0.6731 0.2430; 0.3295 0.4941 0.4851; 0.3363 0.6637 0.7467; 0.6689 0.9998 0.9950; 0.8283 0.4070 0.2551; 0.8272 0.7616 0.9859; 0.6642 0.6683 0.2444", "Hf": "0.9947 0.6713 0.2430; 0.8262 0.4096 0.7224", "N": "0.9962 0.0009 0.1975; 0.1666 0.2264 0.1952; 0.9976 0.1627 0.4447; 0.1477 0.4107 0.4434; 0.0026 0.0037 0.6952; 0.1485 0.2534 0.6947; 0.0001 0.1727 0.9475; 0.1849 0.4049 0.9611; 0.9928 0.5018 0.1860; 0.1643 0.7676 0.2055; 0.9845 0.6630 0.4531; 0.1494 0.9262 0.4447; 0.1560 0.7619 0.7219; 0.9974 0.6726 0.9559; 0.1555 0.9368 0.9457; 0.3378 0.0027 0.2279; 0.5019 0.2440 0.2149; 0.3317 0.1839 0.4610; 0.5148 0.4104 0.4534; 0.3345 0.9851 0.6990; 0.5206 0.2407 0.6927; 0.3276 0.1709 0.9421; 0.4984 0.4259 0.9501; 0.3466 0.4909 0.2103; 0.5028 0.7685 0.1894; 0.3452 0.6783 0.4602; 0.5201 0.9102 0.4494; 0.3203 0.4897 0.6938; 0.5141 0.7550 0.6976; 0.3424 0.6573 0.9652; 0.4991 0.9024 0.9390; 0.6684 0.0010 0.2073; 0.8329 0.2308 0.1946; 0.6691 0.1575 0.4498; 0.6682 0.9956 0.7014; 0.8356 0.2257 0.6945; 0.6761 0.1695 0.9398; 0.8113 0.4044 0.9448; 0.6544 0.4919 0.1937; 0.8313 0.7695 0.1975; 0.6695 0.6699 0.4549; 0.8356 0.9168 0.4550; 0.6629 0.5203 0.6946; 0.8329 0.7573 0.7099; 0.6561 0.6592 0.9507; 0.8490 0.9335 0.9366", "C": "0.0073 0.5063 0.7226; 0.8299 0.4100 0.4775"}}, "run_times": ["one phase's search with PET-MAD, and its r²SCAN+rVV10 relaxations in our DFT code, 6 runs (96 atoms): 578 to 2,064 s each on 8 vCPUs (AMD EPYC, AMD EPYC 9755, Intel Xeon).", "one route's r²SCAN+rVV10 relaxations and elastic bands in our DFT code, with starts and steps from PET-MAD (96 atoms): 812 s on 8 vCPUs (AMD EPYC 9755).", "r²SCAN+rVV10 single points in our DFT code, with a search for lower electronic states and Bader charges (96 atoms): 895 s on 8 vCPUs (AMD EPYC 9755).", "the phases, bands and saddle relaxed again in r²SCAN, in our DFT code, with steps from PET-MAD (96 atoms): 754 s on 8 vCPUs (AMD EPYC 9755).", "r²SCAN single points in our DFT code, with a search for lower electronic states (96 atoms): 444 s on 8 vCPUs (AMD EPYC 9755).", "the phases, bands and saddle relaxed again in PBEsol, in our DFT code, with steps from PET-MAD (96 atoms): 582 s on 8 vCPUs (AMD EPYC 9755).", "PBEsol single points in our DFT code, with a search for lower electronic states (96 atoms): 101 s on 8 vCPUs (AMD EPYC 9755).", "the phases, bands and saddle relaxed again in LDA, in our DFT code, with steps from PET-MAD (96 atoms): 1,029 s on 8 vCPUs (AMD EPYC 9755).", "LDA single points in our DFT code, with a search for lower electronic states (96 atoms): 202 s on 8 vCPUs (AMD EPYC 9755).", "HSE06 single points in our DFT code, with a search for lower electronic states (96 atoms): 93 s on one H100."]}